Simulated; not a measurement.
{"property": "binding energies and charge levels of a defect pair", "host": "rhombohedral LaAlO₃", "formula": "LaAlO3", "space_group": "R-3c", "defect": "Mg on a site of Al next to a vacancy of Al", "symbol": "Mg_Al–v_Al", "method": "The defects' values and the gaps are calculated by DFT, and not measured. The main ones are the hybrid HSE06's, with PBE0's and r²SCAN's beside them where those were obtained. The program is the DFT code, a plane-wave PAW code, at 420 eV, with one mean-value k-point in each supercell. In every functional the cell is held at r²SCAN's lattice, and the host's sites and the distances between them are r²SCAN's. At each charge r²SCAN relaxed many starts in the small cell (sites, bonds made or broken, spins and random moves), and the best of those in the main cell. HSE06 then relaxed the best few at the charges that might be stable, with further starts where a carrier might settle on one atom. PBE0, whose gap is wider, relaxed HSE06's lowest states again. Charged cells have Kumagai and Oba's correction (Phys. Rev. B 89, 195205), by our own code, with the static permittivity. Band edges are the perfect crystal's in the same functional, a hybrid's from a coarse mesh plus r²SCAN's change to a fine one, and they aren't shifted to the measured gap. A hybrid's band edges have the atoms where its own relaxed perfect supercell has them. As a check of the size, r²SCAN's lowest structures were relaxed again in the large cell. There is no spin–orbit coupling, dispersion term or vibrational energy. Each run's spin is collinear and fixed. Open shells with no net spin were tried only on dangling bonds in a covalent crystal, or where some moments had turned over by themselves. Holes on separate anions were mostly tried only with parallel spins, so their net spin is undecided.", "known_error": "Against 60 measured levels of pairs, most of them in Si and none a deep one in an oxide, this method's HSE06 missed by 0.09 eV on average and by at most 0.42, so close levels or spins may be in the wrong order, and 14 of the 60 came out metastable or at or beyond a band's edge. Against 18 measured binding energies HSE06 missed by 0.21 eV on average and by at most 0.74, nearly always binding too strongly. Other functionals' values weren't checked against measurements. Levels in wide-gap oxides and nitrides are probably less sure, since they move with the share of exact exchange. The large cell moved about 95% of r²SCAN's levels and bindings by 0.09 eV or less, though it tends to move a layered host's further. Searching 61 defects again, with three times the random moves, found a lower state in HSE06 for 5 of them, by 0.2 to 0.5 eV, and at 7 of 183 stable charges.", "definitions": "The two parts are nearest neighbours of their kinds of site, and an interstitial lies beside its partner or on an atom beside it. A binding energy is the separate parts' energy less the pair's, so it's positive where they attract. At a fixed charge the parts share it in the cheapest way that their counted states allow, which may leave a hole (h⁺) or an electron (e⁻) to the crystal. At a given Fermi level each has its own stable charge, and electrons come and go at that level. A neutral defect is the lowest of its neutral state and its charged ones with their carriers given to the crystal, at the band's edge or self-trapped. Each charge has the lowest sites, shape and spin that were found for it, so a level may join states on unlike sites. Levels are thermodynamic. Stable charges, structures and unlabelled values are HSE06's. A level at or just beyond an edge is of a localised state, and may lie inside the real gap, above all where HSE06's is too narrow. Another functional's values are for the same charges, from its own valence band, and may lie outside its own gap. They're left out where no such state was obtained in it, or its lowest isn't counted. A state isn't counted if a carrier has over 30% of its weight spread on the far half of the atoms, so shallow, hydrogen-like levels are missing, and such a donor or acceptor shows as charged across the gap. Nor is one in which the host breaks down at an extreme charge, by joining its anions with more holes than the parts bring or by further atoms leaving their sites, though most that have a milder charge's shape do count, as do most pairs with v_O at +2. Such states weren't searched in full. Where a note says that a state is so much lower as another defect, with its parts further apart or in a distorted cell, that is before any charge correction. A state's energy is its cell's less the perfect cell's, with its electrons exchanged at the valence band's top and no reservoir for its atoms. Its nearest atoms are in Å from its middle. An atom's moment is the spin in its share of the cell, which can be a neighbour's dangling bond's. A small v is a vacancy.", "notes_with_values_in_HSE06_unless_they_name_another_method": ["Some of these results are doubtful; see the notes after them."], "band_gap_eV": {"HSE06": 5.46, "PBE0": 6.2, "r2SCAN": 4.4}, "binding_energies": {"at_fixed_charge": [{"reaction": "Mg_Al(0) + v_Al(+2) → Mg_Al–v_Al(+2)", "doubt": "Undecided, since in HSE06 it would move by -0.7 eV with the rearranged states that aren't counted.", "binding_eV": {"HSE06": 0.92, "PBE0": 0.93}}, {"reaction": "Mg_Al(-1) + v_Al(+1) → Mg_Al–v_Al(0)", "doubt": "Undecided, since in HSE06 it would move by -0.6 eV with the rearranged states that aren't counted.", "binding_eV": {"HSE06": 1.14, "PBE0": 1.15}}, {"reaction": "Mg_Al(-1) + v_Al(-1) → Mg_Al–v_Al(-2)", "binding_eV": {"HSE06": 0.34, "PBE0": 0.34, "r2SCAN": 0.23, "r2SCAN_in_the_large_cell": 0.24}}, {"reaction": "Mg_Al(-1) + v_Al(-3) → Mg_Al–v_Al(-4)", "binding_eV": {"HSE06": -0.56, "PBE0": -0.56, "r2SCAN": -0.54, "r2SCAN_in_the_large_cell": -0.6}}], "by_fermi_level_in_HSE06": [{"fermi_level": "the valence band's top", "reaction": "Mg_Al(+2) + v_Al(+2) + 2 e⁻ → Mg_Al–v_Al(+2)", "doubt": "Undecided, since in HSE06 it would move by -0.6 eV with the rearranged states that aren't counted.", "binding_eV": {"HSE06": 0.59}}, {"fermi_level": "mid-gap", "reaction": "Mg_Al(-1) + v_Al(-3) → Mg_Al–v_Al(-4)", "binding_eV": {"HSE06": -0.56}}, {"fermi_level": "the conduction band's bottom", "reaction": "Mg_Al(-1) + v_Al(-3) → Mg_Al–v_Al(-4)", "binding_eV": {"HSE06": -0.56}}], "between_neutral_defects_in_HSE06": {"binding_eV": {"HSE06": 1.56}, "with_their_carriers_in_the_crystal": []}, "further_apart_in_r2SCAN": {"charge": -4, "about": "Some pairings beyond nearest neighbours, on the nearest pair's kinds of site, each relaxed once at its spin, with no search. A negative energy means that it's bound more strongly.", "pairings": [{"sites_apart_Å": 5.36, "energy_above_the_nearest_pair_eV": {"r2SCAN": -0.26}}, {"sites_apart_Å": 5.37, "energy_above_the_nearest_pair_eV": {"r2SCAN": -0.27}}]}}, "stable_charges_in_HSE06": [2, 0, -2, -4], "charge_transition_levels": [{"transition": "(+2/0)", "above_valence_band_eV": {"HSE06": 0.33, "PBE0": 0.71, "r2SCAN": -0.14, "r2SCAN_in_the_large_cell": -0.08}, "below_conduction_band_in_HSE06_eV": 5.13}, {"transition": "(0/-2)", "above_valence_band_eV": {"HSE06": 1.34, "PBE0": 1.72, "r2SCAN": 0.53, "r2SCAN_in_the_large_cell": 0.49}, "below_conduction_band_in_HSE06_eV": 4.12}, {"transition": "(-2/-4)", "above_valence_band_eV": {"HSE06": 1.52, "PBE0": 1.9, "r2SCAN": 0.67, "r2SCAN_in_the_large_cell": 0.68}, "below_conduction_band_in_HSE06_eV": 3.94}], "levels_of_metastable_charges_between": [{"transition": "(+2/+1)", "above_valence_band_eV": {"HSE06": 0.61, "r2SCAN": -0.07}, "below_conduction_band_in_HSE06_eV": 4.86}, {"transition": "(+1/0)", "above_valence_band_eV": {"HSE06": 0.06, "r2SCAN": -0.21}, "below_conduction_band_in_HSE06_eV": 5.4}, {"transition": "(0/-1)", "above_valence_band_eV": {"HSE06": 1.41, "r2SCAN": 0.47}, "below_conduction_band_in_HSE06_eV": 4.06}, {"transition": "(-1/-2)", "above_valence_band_eV": {"HSE06": 1.27, "r2SCAN": 0.59}, "below_conduction_band_in_HSE06_eV": 4.19}, {"transition": "(-2/-3)", "above_valence_band_eV": {"HSE06": 1.62, "r2SCAN": 0.54}, "below_conduction_band_in_HSE06_eV": 3.84}, {"transition": "(-3/-4)", "above_valence_band_eV": {"HSE06": 1.42, "r2SCAN": 0.81}, "below_conduction_band_in_HSE06_eV": 4.05}], "parts_alone": {"Mg_Al": {"stable_charges_in_HSE06": [2, 1, 0, -1], "charge_transition_levels": [{"transition": "(+2/+1)", "above_valence_band_eV": {"HSE06": 0.13, "PBE0": 0.5}, "below_conduction_band_in_HSE06_eV": 5.34}, {"transition": "(+1/0)", "above_valence_band_eV": {"HSE06": 0.21, "PBE0": 0.58}, "below_conduction_band_in_HSE06_eV": 5.25}, {"transition": "(0/-1)", "above_valence_band_eV": {"HSE06": 0.3, "PBE0": 0.67}, "below_conduction_band_in_HSE06_eV": 5.17}]}, "v_Al": {"stable_charges_in_HSE06": [2, 1, 0, -3], "charge_transition_levels": [{"transition": "(+2/+1)", "above_valence_band_eV": {"HSE06": 0.59, "PBE0": 0.97}, "below_conduction_band_in_HSE06_eV": 4.87}, {"transition": "(+1/0)", "above_valence_band_eV": {"HSE06": 0.71, "PBE0": 1.09}, "below_conduction_band_in_HSE06_eV": 4.75}, {"transition": "(0/-3)", "above_valence_band_eV": {"HSE06": 1.1, "PBE0": 1.48, "r2SCAN": 0.31, "r2SCAN_in_the_large_cell": 0.3}, "below_conduction_band_in_HSE06_eV": 4.36}], "levels_of_metastable_charges_between": [{"transition": "(0/-1)", "above_valence_band_eV": {"HSE06": 1.16, "PBE0": 1.55, "r2SCAN": 0.36, "r2SCAN_in_the_large_cell": 0.37}, "below_conduction_band_in_HSE06_eV": 4.3}, {"transition": "(-1/-2)", "above_valence_band_eV": {"HSE06": 1.27, "PBE0": 1.65, "r2SCAN": 0.23, "r2SCAN_in_the_large_cell": 0.21}, "below_conduction_band_in_HSE06_eV": 4.2}, {"transition": "(-2/-3)", "above_valence_band_eV": {"HSE06": 0.87, "PBE0": 1.25, "r2SCAN": 0.35, "r2SCAN_in_the_large_cell": 0.32}, "below_conduction_band_in_HSE06_eV": 4.59}]}}, "states": [{"method": "HSE06", "charge": 2, "stable_for_fermi_levels_eV": [0.0, 0.33], "net_spin_μB": 4, "structure": "One Mg lies on a 6-fold site of Al, with 5 O at 1.93 to 2.00 Å. A 6-fold site of Al is empty, 3.87 Å from the Mg. Of the host's other atoms, these have drawn together: O–O from 2.68 to 1.31 Å. Of the host's other atoms, these have drawn apart: O–Al from 1.90 to 2.57 Å. Its largest moments, in μB, are 0.69 on O, 0.67 on O, 0.65 on O, 0.48 on O, 0.47 on O and 0.30 on O.", "energy_eV": {"HSE06": -833.473}, "of_which_Kumagai_Oba_correction_eV": 0.072, "nearest_atoms": ["Mg 1.38 0.80 -1.11", "O -0.52 0.28 0.59", "O -1.32 0.63 1.56", "O 2.86 1.42 -2.18", "O 1.44 2.32 0.13", "O -2.65 -1.76 2.25", "O 1.06 -0.83 -2.17", "O -0.04 1.73 -2.14", "O 2.53 -0.25 0.14", "O -0.95 -2.35 -0.21", "O -2.95 -0.34 -0.33", "O 0.26 -1.25 2.52", "La 4.00 2.32 0.00", "La 1.30 0.75 -4.34", "La -1.39 -3.84 2.21", "La 1.33 3.86 -2.17", "La -1.40 -0.85 4.36", "La 4.02 -0.77 -2.19", "La -4.12 0.72 2.17", "La -4.10 -2.39 0.07", "La 1.44 0.86 2.24", "La -1.40 -0.80 -2.25", "La 1.47 -2.38 0.02", "La -1.42 2.52 -0.13", "O 0.04 -3.25 -2.10", "O -4.19 -0.75 -2.18"], "next_state_found": {"method": "HSE06", "higher_by_eV": {"HSE06": 0.0}, "net_spin_μB": 2, "structure": "One Mg lies on a 6-fold site of Al, with 5 O at 1.93 to 2.00 Å. A 6-fold site of Al is empty, 3.87 Å from the Mg. Of the host's other atoms, these have drawn together: O–O from 2.68 to 1.31 Å. Of the host's other atoms, these have drawn apart: O–Al from 1.90 to 2.57 Å. Its largest moments, in μB, are -0.66 on O, 0.65 on O, 0.65 on O, 0.48 on O, 0.47 on O and 0.30 on O. With opposed moments it may be a broken-symmetry stand-in, in which case the true spin state and the gaps to other spins may differ."}}, {"method": "HSE06", "charge": 1, "stable_for_fermi_levels_eV": null, "net_spin_μB": 1, "structure": "One Mg lies on a 6-fold site of Al, with 6 O at 1.95 to 2.39 Å. A 6-fold site of Al is empty, 3.84 Å from the Mg. Of the host's other atoms, these have drawn together: O–O from 2.68 to 1.31 Å. Of the host's other atoms, these have drawn apart: Al–O from 1.90 to 2.75 Å. Its largest moments, in μB, are -0.66 on O, 0.65 on O, 0.46 on O, 0.46 on O, 0.30 on O and -0.29 on O. With opposed moments it may be a broken-symmetry stand-in, in which case the true spin state and the gaps to other spins may differ.", "energy_eV": {"HSE06": -832.868}, "of_which_Kumagai_Oba_correction_eV": -0.023}, {"method": "HSE06", "charge": 0, "stable_for_fermi_levels_eV": [0.33, 1.34], "net_spin_μB": 0, "structure": "One O lies between the sites, with 2 O at 1.40 to 1.42 Å and 3 La at 2.55 to 3.24 Å. One Mg lies on a 6-fold site of Al, with 6 O at 1.95 to 2.28 Å. A 6-fold site of Al is empty, 1.08 Å from the O and 3.85 Å from the Mg. A 6-fold site of O is empty, 1.61 Å from the O and 4.40 Å from the Mg. The two empty sites are 1.90 Å apart. Those two atoms are 3.66 Å apart.", "energy_eV": {"HSE06": -832.808}, "of_which_Kumagai_Oba_correction_eV": 0, "nearest_atoms": ["O -0.49 -0.23 -0.75", "Mg 2.45 -0.78 1.37", "O 0.69 -0.29 0.00", "O -0.21 -0.59 -2.09", "O 3.90 -1.33 2.53", "O 1.08 -1.45 2.62", "O 2.41 -2.51 0.40", "O 3.65 0.00 -0.01", "O 2.32 1.04 2.21", "O -1.73 1.75 -1.94", "O 1.26 1.75 -1.88", "O -0.29 2.31 0.57", "Al -3.06 -0.80 1.45", "O -2.82 0.93 2.14", "O -4.13 -0.07 0.12", "La -2.89 2.40 0.16", "La -0.22 -2.54 0.31", "O -1.53 -1.32 2.35", "La -0.23 0.88 2.46", "La -3.03 -0.74 -2.04", "O -2.90 -2.34 0.40", "La -0.27 3.68 -1.87", "O -1.56 -2.94 -1.81", "Al -0.27 -2.39 -3.04", "La 2.32 2.35 0.17", "La 2.42 -0.74 4.59"], "next_state_found": {"method": "HSE06", "higher_by_eV": {"HSE06": 0.15}, "net_spin_μB": 0, "structure": "One O lies 0.99 Å from a 6-fold site of Al, with 2 O at 1.41 to 1.42 Å and 3 La at 2.55 to 3.14 Å. One Mg lies on a 6-fold site of Al, with 6 O at 1.96 to 2.13 Å. A 6-fold site of O is empty, 1.40 Å from the O and 4.37 Å from the Mg. Those two atoms are 3.41 Å apart."}}, {"method": "HSE06", "charge": -1, "stable_for_fermi_levels_eV": null, "net_spin_μB": 1, "structure": "One Mg lies on a 6-fold site of Al, with 6 O at 1.94 to 2.39 Å. A 6-fold site of Al is empty, 3.84 Å from the Mg. Of the host's other atoms, these have drawn together: O–O from 2.68 to 1.31 Å. Of the host's other atoms, these have drawn apart: Al–O from 1.90 to 2.61 Å. Its largest moments, in μB, are 0.47 on O and 0.43 on O.", "energy_eV": {"HSE06": -831.403}, "of_which_Kumagai_Oba_correction_eV": 0.13}, {"method": "HSE06", "charge": -2, "stable_for_fermi_levels_eV": [1.34, 1.52], "net_spin_μB": 0, "structure": "One Mg lies on a 6-fold site of Al, with 5 O at 1.94 to 2.00 Å. A 6-fold site of Al is empty, 3.84 Å from the Mg. Of the host's other atoms, these have drawn together: O–O from 2.68 to 1.45 Å.", "energy_eV": {"HSE06": -830.128}, "of_which_Kumagai_Oba_correction_eV": 0.399, "nearest_atoms": ["Mg 1.36 0.79 -1.09", "O -0.50 0.53 0.76", "O -1.36 0.81 1.90", "O 2.83 1.35 -2.24", "O 1.56 2.39 0.04", "O -0.06 1.72 -2.12", "O 2.50 -0.28 0.14", "O 0.96 -0.89 -2.08", "O -2.71 -1.73 2.28", "O -1.12 -2.43 -0.12", "O 0.23 -1.47 2.30", "O -2.98 -0.15 -0.12", "La -1.35 -3.68 2.09", "La -3.94 0.66 2.04", "La -1.35 -0.85 4.21", "La -1.47 -0.79 -2.04", "La -3.96 -2.29 0.04", "La 3.99 2.31 0.00", "La 1.25 -2.36 0.07", "La 1.32 3.84 -2.16", "La 1.28 0.75 -4.34", "La 4.00 -0.80 -2.18", "La 1.36 0.71 2.25", "La -1.46 2.46 -0.07"], "next_state_found": {"method": "HSE06", "higher_by_eV": {"HSE06": 0.04}, "net_spin_μB": 0, "structure": "One O lies between the sites, with 1 O at 1.45 Å and 2 La at 2.31 to 2.39 Å. One Mg lies on a 6-fold site of Al, with 5 O at 1.94 to 2.00 Å. A 6-fold site of Al is empty, 1.62 Å from the O and 3.84 Å from the Mg. A 6-fold site of O is empty, 1.13 Å from the O and 1.95 Å from the Mg. The two empty sites are 1.90 Å apart. Those two atoms are 2.62 Å apart."}}, {"method": "HSE06", "charge": -3, "stable_for_fermi_levels_eV": null, "net_spin_μB": 1, "structure": "One Mg lies on a 6-fold site of Al, with 6 O at 1.93 to 2.05 Å. A 6-fold site of Al is empty, 3.87 Å from the Mg. Its largest moments, in μB, are 0.79 on O.", "energy_eV": {"HSE06": -828.505}, "of_which_Kumagai_Oba_correction_eV": 0.763}, {"method": "HSE06", "charge": -4, "stable_for_fermi_levels_eV": [1.52, 5.46], "net_spin_μB": 0, "structure": "One Mg lies on a 6-fold site of Al, with 6 O at 1.93 to 2.02 Å. A 6-fold site of Al is empty, 3.85 Å from the Mg.", "energy_eV": {"HSE06": -827.09}, "of_which_Kumagai_Oba_correction_eV": 1.272, "nearest_atoms": ["Mg 0.00 -1.57 -1.11", "O -0.25 -0.02 0.01", "O 0.27 -3.16 -2.23", "O -1.51 -0.94 -2.28", "O -1.31 -2.59 0.03", "O 1.32 -0.51 -2.20", "O 1.53 -2.14 0.08", "O 0.20 3.25 2.27", "O 1.39 0.57 2.26", "O -1.55 0.90 2.32", "O -1.38 2.60 -0.04", "O 1.56 2.24 -0.08", "La -0.01 1.55 -1.90", "La 0.00 1.56 4.16", "La 0.00 -1.35 2.08", "La 2.55 3.03 2.12", "La -2.56 3.04 2.13", "La -2.55 0.08 0.08", "La -0.01 4.53 0.08", "La 2.56 0.08 0.07", "La -0.01 -1.49 -4.32", "La 2.68 -3.05 -2.15", "La -2.67 -3.06 -2.15", "La 0.00 -4.61 0.02"]}], "search": {"charges_tried": [-6, -5, -4, -3, -2, -1, 0, 1, 2], "r2SCAN_relaxations_in_the_small_cell": 406, "r2SCAN_relaxations_in_the_main_cell": 59, "HSE06_relaxations": 70}, "host_crystal": {"lattice": "relaxed in r²SCAN", "primitive_cell_Å": ["-2.6840 1.5496 4.3700", "-2.6840 -1.5496 -4.3700", "0.0000 -3.0992 4.3700"], "atoms_Å": ["La -2.6840 -1.5496 -1.0925", "La -2.6840 -1.5496 5.4625", "Al 0.0000 0.0000 0.0000", "Al -2.6840 -1.5496 2.1850", "O -2.8458 0.0000 3.2775", "O -2.5221 -3.0992 1.0925", "O -3.9450 -2.4646 3.2775", "O -1.4229 -0.6346 1.0925", "O -1.2610 -2.1842 3.2775", "O -4.1069 -0.9150 1.0925"], "static_permittivity_in_r2SCAN_xx_yy_zz": [25.7, 25.7, 28.8], "supercells": {"small": {"atoms": 80, "nearest_image_Å": 10.7}, "main": {"atoms": 160, "nearest_image_Å": 13.1, "matrix": [[-1, 1, -1], [-1, 1, 3], [3, 1, -1]], "k_point": [0.23, -0.23, -0.25]}, "large": {"atoms": 330, "nearest_image_Å": 16.1}}}, "notes_on_the_results": {"notes_with_values_in_HSE06_unless_they_name_another_method": ["Mg_Al–v_Al(+2) was, in r²SCAN, 0.17 eV lower in a cell that had distorted as a whole, which isn't counted.", "Mg_Al–v_Al(+2) has another spin within 0.1 eV, so its spin is undecided.", "Mg_Al–v_Al(+2) has more bonds between the host's anions than at -4, so its further holes may be held by the rearranged host as much as by the defect.", "Mg_Al–v_Al(0) has more of the host's atoms off their sites than at -4, so its further carriers may be held by the rearranged host as much as by the defect.", "Mg_Al–v_Al(+1) has a state in which atoms of the host have joined or left their sites to take the further holes, which isn't counted. It would lie under the less positive charges for a Fermi level below 0.73 eV.", "v_Al(+2) has another spin within 0.1 eV, so its spin is undecided.", "v_Al(+2) has more bonds between the host's anions than at -3, so its further holes may be held by the rearranged host as much as by the defect.", "v_Al(+1) has more bonds between the host's anions than at -3, so its further holes may be held by the rearranged host as much as by the defect.", "v_Al(-1) has more of the host's atoms off their sites than at -3, so its further carriers may be held by the rearranged host as much as by the defect.", "v_Al(+1) has a state in which atoms of the host have joined or left their sites to take the further holes, which isn't counted. It would lie under the less positive charges for a Fermi level below 1.16 eV. The state that is given lies 0.64 eV above it.", "v_Al(+2) has a state in which atoms of the host have joined or left their sites to take the further holes, which isn't counted. It would lie under the less positive charges for a Fermi level below 0.99 eV. The state that is given lies 0.68 eV above it.", "The search of v_Al(+2) was cut short, or few of its relaxations ended as this defect, so a lower state may be missing.", "The search of Mg_Al–v_Al went no further than +2, though its parts alone reach +4 in all, so near the valence band a level may be missing and the binding too weak."]}, "run_times": ["search of many r²SCAN relaxations, four at a time, in the small cell, 13 runs (79 to 80 atoms): 782 to 2,008 s each on 16 vCPUs (AMD EPYC, Intel Xeon).", "r²SCAN relaxation, in the main cell, 62 runs: 46 to 670 s each on 8 vCPUs (AMD EPYC, Intel Xeon).", "HSE06 band edges, in the primitive cell (10 atoms): 12 s on 32 vCPUs (AMD EPYC).", "r²SCAN band edges, in the primitive cell, 2 runs (10 atoms): 6 to 11 s each on 32 vCPUs (AMD EPYC).", "HSE06 relaxation, in the main cell, 71 runs: 6 to 35 s each on one H100.", "r²SCAN relaxation, in the large cell, 5 runs: 5 to 15 s each on one H100.", "PBE0 relaxation, in the main cell, 5 runs: 5 to 11 s each on one H100.", "PBE0 band edges, in the primitive cell (10 atoms): 12 s on 32 vCPUs (AMD EPYC).", "HSE06 band edges, in the primitive cell (10 atoms): 35 s on 16 vCPUs (Intel Xeon).", "PBE0 band edges, in the primitive cell (10 atoms): 26 s on 16 vCPUs (Intel Xeon)."]}